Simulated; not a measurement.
{"formula": "Cu4Ag3", "space_group": "I4/mmm", "property": "Bader charges", "method": {"name": "r²SCAN, with Bader's analysis of the density", "program": "our DFT code", "known_error": "In our tests on over 100 crystals, our DFT code's and VASP's mean charges of an element differed by 0.01 e in the median, and by about 0.3 e at most, in perchlorates, where our DFT code's match a calculation with all the electrons."}, "notes": ["Sites are numbered by element in the order of the structure's list, and are given only where an element's atoms differ by 0.05 e or more.", "A Bader charge is not an oxidation state: in a salt it's usually smaller, and in an alloy it also counts how the atoms share the space.", "Our own script averages the atoms' charges, and gives any maximum of the density on a bond between two like atoms of a non-metal or metalloid to those atoms.", "Electrons between the atoms, as in an electride, count as an atom's unless the density has a maximum there."], "structure": {"cell": {"a": 2.848, "c": 24.095}, "sites": [["Cu", "4e", 0, 0, 0.1618], ["Cu", "4e", 0, 0, 0.2795], ["Ag", "2a", 0, 0, 0], ["Ag", "4e", 0, 0, 0.4124]], "relaxed_in": "r²SCAN", "starting_structure": "a calculated one from the Open Quantum Materials Database"}, "values": {"mean_charges_e": {"Cu": 0.03, "Ag": -0.03}, "charges_of_unlike_sites_e": {"Cu1": 0.05, "Cu2": 0.0, "Ag1": 0.0, "Ag2": -0.05}, "mean_basin_volumes_Å3": {"Cu": 11.8, "Ag": 16.8}}, "ground_state": {"method": "r²SCAN", "program": "our DFT code", "energy_above_hull_meV_per_atom": 57, "magnetic_order": "none"}, "notes_on_the_results": {"notes": ["The remaining notes are on the crystal's structure and ground state.", "The crystal's relaxation began in space group Immm with 7 atoms in the primitive cell, and ended within 0.03 Å of the higher symmetry of space group I4/mmm."]}, "run_times": {"this_property": ["Our DFT code, r²SCAN single point with Bader charges (7 atoms, 900 k-points): 37 s on 4 vCPUs (Intel Xeon)."]}}